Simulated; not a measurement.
{"formula": "MgCd2ZnSe4", "space_group": "I-4", "property": "infrared spectrum", "method": {"name": "r²SCAN+rVV10, from the harmonic vibrations at Γ and the Born charges, with the response to a field in r²SCAN", "program": "dft", "known_error": "In our tests of r²SCAN on 200 measured infrared and Raman lines of 41 crystals, half of the frequencies were within 1.6% and nine in ten within 7%, soft ones worst, but no intensity was compared with a measurement."}, "notes": ["By symmetry, the optical modes are 3A, seen in Raman spectra alone; and 6B + 6E, seen in both Raman and infrared spectra.", "The lines are at their harmonic, transverse frequencies. Stability away from Γ wasn't calculated. Only some are described one by one, mostly the strongest. Intensities are areas, averaged over directions and for a mole of the formula as it's written. A relative one has the largest as 100. Brackets give the direction of the field that is absorbed. Only the main shares of the kinetic energy are given. A line with no motion named may still stretch bonds.", "The remaining notes are on the crystal's structure and ground state.", "The gap in r²SCAN+rVV10 is typically 20 to 30% too narrow, by our tests."], "values": {"infrared_active_lines": 12, "strongest_line_cm-1": 283, "its_intensity_km_per_mol": 410, "total_intensity_km_per_mol": 1528, "highest_polar_longitudinal_frequency_cm-1": 313, "lines": [{"frequency_cm-1": 50, "symmetry": "E (⊥ c)", "relative_intensity": 0, "raman_active": true, "kinetic_energy": "Cd 60%, Se 32%"}, {"frequency_cm-1": 84, "symmetry": "E (⊥ c)", "relative_intensity": 2, "raman_active": true, "kinetic_energy": "Se 47%, Zn 25%, Cd 19%"}, {"frequency_cm-1": 157, "symmetry": "E (⊥ c)", "relative_intensity": 38, "raman_active": true, "kinetic_energy": "Cd 52%, Se 31%"}, {"frequency_cm-1": 172, "symmetry": "B (∥ c)", "relative_intensity": 28, "raman_active": true, "kinetic_energy": "Se 43%, Cd 35%, Zn 21%"}, {"frequency_cm-1": 181, "symmetry": "E (⊥ c)", "relative_intensity": 53, "raman_active": true, "kinetic_energy": "Se 65%, Cd 30%"}, {"frequency_cm-1": 183, "symmetry": "B (∥ c)", "relative_intensity": 29, "raman_active": true, "kinetic_energy": "Se 66%, Cd 31%"}, {"frequency_cm-1": 200, "symmetry": "E (⊥ c)", "relative_intensity": 55, "raman_active": true, "kinetic_energy": "Se 56%, Zn 41%", "motion": "stretches Zn–Se"}, {"frequency_cm-1": 210, "symmetry": "B (∥ c)", "relative_intensity": 16, "raman_active": true, "kinetic_energy": "Se 58%, Zn 41%", "motion": "stretches Zn–Se"}, {"frequency_cm-1": 283, "symmetry": "E (⊥ c)", "relative_intensity": 100, "raman_active": true, "kinetic_energy": "Mg 81%, Se 19%", "motion": "stretches Mg–Se"}, {"frequency_cm-1": 296, "symmetry": "B (∥ c)", "relative_intensity": 50, "raman_active": true, "kinetic_energy": "Mg 81%, Se 18%", "motion": "stretches Mg–Se"}], "all_absorbing_lines_cm-1": [50, 61, 70, 84, 157, 172, 181, 183, 200, 210, 283, 296], "their_relative_intensities": [0, 0, 2, 2, 38, 28, 53, 29, 55, 16, 100, 50]}, "structure": {"cell": {"a": 5.947, "c": 11.84}, "sites": [["Mg", "2a", 0, 0, 0], ["Cd", "2b", 0, 0, 0.5], ["Cd", "2c", 0, 0.5, 0.25], ["Zn", "2d", 0, 0.5, 0.75], ["Se", "8g", 0.2298, 0.258, 0.8716]], "relaxed_in": "r²SCAN+rVV10", "starting_structure": "a calculated one from the Open Quantum Materials Database"}, "ground_state": {"method": "r²SCAN+rVV10", "program": "dft", "energy_above_hull_meV_per_atom": 12, "magnetic_order": "none"}, "notes_on_the_results": {"notes": ["The Born charges, as means over directions and each element's atoms, are 1.91 for Mg, 2.18 for Cd, 2.08 for Zn and −2.09 for Se."]}, "run_times": {"this_property": ["r²SCAN+rVV10 finite-difference Γ-point phonons with their ground state (8 atoms, 75 k-points): 3.9 min on 16 vCPUs (AMD EPYC).", "r²SCAN DFPT permittivity and Born charges with their ground state, 2 runs (8 atoms): 3.5 min (75 k-points, 192-point k-mesh for the field's response in a reduced basis) and 6.9 min (245 k-points, 864-point k-mesh for the field's response in a reduced basis) on 16 vCPUs (AMD EPYC).", "Together these used 3.8 vCPU-hours."]}}